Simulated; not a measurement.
{"property": "capture of carriers at a defect's level", "host": "β-Si₃N₄", "formula": "Si3N4", "space_group": "P6_3/m", "defect": "C on a site of N next to Mg on a site of Si", "symbol": "C_N–Mg_Si", "level": "(-2/-3)", "lies_on": "site 2 of N's 2 kinds (3 Si at a mean 1.74 Å in the crystal)", "method": "Every value is calculated by DFT, and not measured, in our plane-wave PAW DFT code. Each is under its method's name: the screened hybrid HSE06; DD-r²SCAN, which is r²SCAN with a share of 1/ε∞ = 0.248 of unscreened exact exchange; the middle-range hybrid HISS; or plain r²SCAN, whose gap is too narrow. The cell has 168 sites, on r²SCAN's lattice, with one mean-value k-point and smooth cutoffs centred on 480 eV (HSE06 and HISS) and 510 eV (DD-r²SCAN and r²SCAN). Each charge's start came from a search of many sites, shapes and spins in r²SCAN and HSE06, on an earlier build. HSE06 relaxed those starts. To find two states that a downhill path joins, one charge's structure is then given the other charge and relaxed. Each method relaxed both states at those spins, and followed each along the line through the minima, with closed shells kept unpolarised. Lower electronic states were searched for at both minima's structures, and not at the other points. The points take a looser SCF tolerance than the default, which moved a test's energy by under 0.2 meV. Where the carrier leaves its orbital on the defect, the difference of the two curves is extended as a straight line. Levels have Kumagai and Oba's correction (Phys. Rev. B 89, 195205), and count from that method's own band edges. The ions beyond the cell are added, as a second vibration that a point charge displaces, to the relaxation energies, Huang–Rhys factors, light, barriers and cross-sections. Cross-sections follow Alkauskas, Yan and Van de Walle (Phys. Rev. B 90, 075202), on each method's anharmonic curves. All take HSE06's electron–phonon coupling with the bands within 26 meV of the edge, uncorrected for the cell's charge, and a point charge's Sommerfeld factor at HSE06's harmonic mean mass. That analysis is by our own code. There is no spin–orbit coupling, dispersion term, vibrational entropy or narrowing of the gap by vibrations.", "lab_check": {"result": "This kind missed most of the marks that were set before it was compared with measurements. Only its levels passed. The figures are HSE06's, mostly for Si, Ge and GaN, and no gate oxide or silicon nitride was checked.", "levels": "Passed in HSE06 and DD-r²SCAN, and missed in the other two. 55 of 57 were found, and missed by 0.13 eV on average (10% of the gap), and by up to 0.67. DD-r²SCAN's missed by 0.13, HISS's by 0.18 and r²SCAN's by 0.28. Differences within a host missed by 0.14 eV, which is 90% of their mean size, though those over 0.2 eV had the right sign in 93% of pairs. The only three in oxides (Ga₂O₃ and ZnO) were all about 0.4 eV too shallow (34 to 71% of their depth). HSE06's gaps of GaN and AlN are 8% too narrow, and the other hybrids' 5 to 16% too wide. Oxides' gaps may be further off.", "relaxation_energies": "Missed. 20 were too large by 0.17 eV on average (53% of the measured mean), as an offset and not a factor, and the other hybrids' were larger still. In GaN about 0.07 eV of that comes from how the measured ones are defined. Changes within a host were good to 28%, and those over 0.1 eV had the right sign in 96% of pairs. Ten phonon energies were 37% too low, largely as they leave out the ions beyond the cell.", "light": "Missed. All 16 energies were too low, by 0.45 eV on average (17%; DD-r²SCAN's missed by 12% and HISS's by 11%) and by up to 1.3 in ZnO, though changes over 0.2 eV within a host all had the right sign. Ten widths in GaN were within 11% on average, but their order was unreliable.", "cross_sections": "Missed badly. 30 of 44 got a value. The 16 that release under three times their relaxation energy were off by a median factor of 10, and by up to 10⁵. The other 14 were off by a median factor of about 6,000, and by up to 10¹⁰ or more, nearly all too low, as were all 7 at attractive centres.", "barriers": "Missed. The cross-sections' own had a value for only 11, which missed by 0.02 eV on average, or as much as their size. Of the 16 classical barriers on the curves, 8 were under 0.1 eV, and the rest were 0.12 to 2.3 eV. So a high barrier or a small cross-section here doesn't show that the real capture is slow."}, "known_error": "A random sample, of 69 levels of 25 defects, was repeated in HSE06 in a cell about twice as large, at one k-point. In gaps over 2 eV the levels moved by 0.3% of the gap on average, the relaxation energies by 1.5% of their mean and the barriers by 5% of theirs. In narrower gaps those were 1.3%, 7% and 27%, the last mostly in a few cases. Cross-sections typically moved under twofold, but at worst by over 10⁵ (in Ge). By the later, fuller set of those repeats, about one in nine distances between the minima, and one in seven Huang–Rhys factors, moved by 10% or more. Searching 26 crossings in all coordinates changed their barriers by about 20% of their mean, and lowered 5 by over 0.1 eV. In a small cell, VASP's HSE06 repeated 172 sums of the two relaxation energies to 0.3% of their mean in the wider gaps, and to 0.5% in the narrower. In one more it ended in another electronic state, and was 55% higher. A barrier that rests on an extended curve is rough. Searching 61 defects again, with three times the random moves, found a lower state at 7 of their 183 stable charges (4%).", "definitions": "Q is the mass-weighted distance along the straight line from the higher charge's minimum (x = 0) to the lower's (x = 1). A charge's relaxation energy is its energy at the other's structure above its own minimum. Its phonon energy is from the cell's curvature along Q about that minimum, and its Huang–Rhys factor counts the phonons in its relaxation. A barrier on the curves is the least classical energy at which the two states meet, with the carrier at its band's edge. Tunnelling or a crossing off the line can make a real activation energy far lower, and a repulsive centre's field adds to it. Marcus's is (released − λ)²/4λ, for the mean relaxation energy λ, where the two are within twofold. A capture is inverted if it releases more than the final charge's relaxation energy. Light's energies are vertical ones, between the level and that band's edge. They're given where they lie in the gap and both charges keep the carrier on the defect, and don't show that it glows. A width is at half height, for a Gaussian. It takes one vibration along the line for all those in the cell, and so is narrower than they would give wherever soft and stiff ones both take part. A cross-section is for direct capture by many phonons alone, into one final structure, and is the coefficient over √(3kT/m), with the density-of-states mass. It leaves out capture through excited or hydrogen-like states, other vibrations, Auger capture and light, so a real one can be far larger. The carrier is taken to be in its band, though many oxides trap holes by themselves. A host's atom between the sites, with an empty site beside it, has sometimes just swung aside by about 1 Å, with its bonds whole. A small v is a vacancy.", "notes_with_values_in_HSE06_unless_they_name_another_method": ["Some of these results are doubtful; see the notes after them."], "band_gap_eV": {"HSE06": 5.77, "DD-r²SCAN": 6.95, "HISS": 6.62, "r²SCAN": 4.99}, "level_above_valence_band_eV": {"HSE06": 3.21, "DD-r²SCAN": 3.92, "HISS": 3.89, "r²SCAN": 2.68}, "distance_between_the_minima_u½Å": {"HSE06": 4.38, "DD-r²SCAN": 4.6, "HISS": 4.65, "r²SCAN": 4.38}, "longest_move_of_an_atom_Å": {"HSE06": 0.75, "DD-r²SCAN": 0.8, "HISS": 0.8, "r²SCAN": 0.75}, "part_of_each_relaxation_energy_from_ions_beyond_the_cell_eV": 0.21, "states": [{"charge": -2, "net_spin_μB": 1, "structure_in_HSE06": "One C lies on a 3-fold site of N, with 2 Si at 1.73 to 1.74 Å and 1 Mg at 2.00 Å. One Mg lies on a 4-fold site of Si, with 3 N at 1.94 Å and 1 C at 2.00 Å. Those two atoms are 2.00 Å apart.", "relaxation_energy_eV": {"HSE06": 1.81, "DD-r²SCAN": 2.06, "HISS": 2.16, "r²SCAN": 1.61}, "phonon_energy_meV": {"HSE06": 59, "DD-r²SCAN": 63, "HISS": 64, "r²SCAN": 59}, "Huang_Rhys_factor": {"HSE06": 29.0, "DD-r²SCAN": 31.0, "HISS": 32.0, "r²SCAN": 25.0}}, {"charge": -3, "net_spin_μB": 0, "structure_in_HSE06": "Of the host's other atoms, these have drawn together: Si–Si from 3.00 to 2.50 Å. Of the host's other atoms, these have drawn apart: N–Si from 1.73 to 2.50 Å.", "relaxation_energy_eV": {"HSE06": 1.25, "DD-r²SCAN": 1.25, "HISS": 1.29, "r²SCAN": 1.17}, "phonon_energy_meV": {"HSE06": 63, "DD-r²SCAN": 64, "HISS": 65, "r²SCAN": 62}, "Huang_Rhys_factor": {"HSE06": 18.0, "DD-r²SCAN": 18.0, "HISS": 18.0, "r²SCAN": 17.0}}], "electron_capture": {"reaction": "C_N–Mg_Si(-2) + e⁻ → C_N–Mg_Si(-3)", "centre": "repulsive", "energy_released_eV": {"HSE06": 2.55, "DD-r²SCAN": 3.03, "HISS": 2.74, "r²SCAN": 2.31}, "barrier_on_the_curves_eV": {"DD-r²SCAN": "over 2.5"}, "Marcus's_barrier_eV": {"HSE06": 0.17, "DD-r²SCAN": 0.29, "HISS": 0.15, "r²SCAN": 0.15}, "emitted_light_eV": {"HSE06": 1.3, "DD-r²SCAN": 1.78, "HISS": 1.45, "r²SCAN": 1.14}, "its_width_at_0_K_eV": {"HSE06": 0.43, "DD-r²SCAN": 0.42, "HISS": 0.42, "r²SCAN": 0.42}, "absorbed_light_that_frees_the_carrier_eV": {"HSE06": 4.36, "DD-r²SCAN": 5.08, "HISS": 4.9, "r²SCAN": 3.92}, "doubts_on_the_cross_section": "In HSE06, HISS and r²SCAN the curves cross close to the minimum at which the coupling was taken, where a coupling that is linear in the move vanishes, so the cross-section may be off tenfold or more, mostly by being too small. A point charge overstates the repulsion of so heavy or weakly screened a carrier.", "direct_multiphonon_cross_section_at_300_K_cm²": {"HSE06": "under 1e-24", "DD-r²SCAN": "under 1e-24", "HISS": "under 1e-24", "r²SCAN": "under 1e-24"}, "in_HSE06": {"coupling_eV_per_u½Å": 0.021, "coupling_taken_at": "C_N–Mg_Si(-2)", "Sommerfeld_factor_at_300_K": 1.1e-05}}, "hole_capture": {"reaction": "C_N–Mg_Si(-3) + h⁺ → C_N–Mg_Si(-2)", "centre": "attractive", "energy_released_eV": {"HSE06": 3.21, "DD-r²SCAN": 3.92, "HISS": 3.89, "r²SCAN": 2.68}, "barrier_rests_on_an_extended_curve_in": "HSE06, DD-r²SCAN, HISS and r²SCAN", "Marcus's_barrier_eV": {"HSE06": 0.46, "DD-r²SCAN": 0.78, "HISS": 0.68, "r²SCAN": 0.3}, "emitted_light_eV": {"HSE06": 1.4, "DD-r²SCAN": 1.87, "HISS": 1.73, "r²SCAN": 1.07}, "absorbed_light_that_frees_the_carrier_eV": {"HSE06": 4.47, "DD-r²SCAN": 5.18, "HISS": 5.17, "r²SCAN": 3.85}, "doubts_on_the_cross_section": "An attractive centre often captures much faster through its hydrogen-like states. A value over 4.2e-14 cm² passes what s-wave scattering allows at 300 K, so it only shows that the capture is very fast.", "direct_multiphonon_cross_section_at_300_K_cm²": {"HSE06": 9.9e-15, "DD-r²SCAN": 5.6e-17, "HISS": 4.1e-16, "r²SCAN": 3e-13}, "its_range_among_the_hybrids_in_decades": 2.2, "in_HSE06": {"coupling_eV_per_u½Å": 0.029, "coupling_taken_at": "C_N–Mg_Si(-2)", "Sommerfeld_factor_at_300_K": 62.0, "coefficient_at_300_K_cm³_per_s": 1.1e-07, "cross_section_cm²": {"150 K": 1.6e-14, "450 K": 9.2e-15}, "its_activation_energy_near_300_K_eV": -0.01}}, "agreement_between_methods": {"the_level_lies": {"in the gap's upper half": "HSE06, DD-r²SCAN, HISS and r²SCAN"}, "the_lower_barrier_on_the_curves_is": {"the hole's": "HSE06, DD-r²SCAN, HISS and r²SCAN"}, "the_electron's_capture_is": {"inverted": "HSE06, DD-r²SCAN, HISS and r²SCAN"}, "the_hole's_capture_is": {"inverted": "HSE06, DD-r²SCAN, HISS and r²SCAN"}, "range_of_λ_among_the_hybrids_as_percent_of_its_mean": 12}, "atoms_in_HSE06": {"orbital_that_takes_the_carrier": "By Löwdin's projections at x = 0.43 and one k-point, which can make like atoms differ, it has 63% on C1 (mostly p) and 6% on N5 (mostly p), and 1% on the half of the atoms that is furthest from the defect.", "bonds_and_near_distances_that_change_most_Å_from_-2_to_-3": ["Si3–C1 2.975 → 1.887", "N6–Si3 1.748 → 2.497", "Si3–Si2 2.965 → 2.497", "Si6–N6 1.734 → 1.664", "N6–Si5 1.731 → 1.662", "Si4–N4 1.704 → 1.673"], "columns": "atom | place at x = 0, in Å from the defect's middle | move to x = 1, in Å | moments at x = 0 and 1, in μB | Bader charges likewise", "nearest_atoms": ["C1 | 0.00 -0.53 -0.85 | -0.34 -0.09 -0.02 | 0.59 0.00 | -2.27 -2.94", "Mg1 | 0.00 0.53 0.85 | -0.01 -0.04 -0.05 | 0.03 0.00 | 1.68 1.68", "Si1 | 0.04 0.55 -2.20 | -0.06 -0.04 0.05 | 0.08 0.00 | 3.13 3.12", "Si2 | 0.24 -2.25 -0.70 | 0.07 0.00 0.00 | 0.08 0.00 | 3.13 3.12", "N1 | -1.52 1.73 0.79 | 0.01 0.01 0.01 | 0.00 0.00 | -2.38 -2.38", "N2 | 0.04 -0.54 2.46 | 0.03 0.00 -0.01 | 0.00 0.00 | -2.39 -2.39", "N4 | -1.37 -2.89 -0.67 | 0.09 -0.05 0.02 | 0.02 0.00 | -2.40 -2.40", "Si3 | -2.69 -1.78 -0.67 | 0.64 0.37 -0.04 | 0.02 0.00 | 3.18 3.11", "N5 | -2.74 -0.82 -2.13 | -0.06 0.05 -0.05 | 0.03 0.00 | -2.39 -2.40", "Si4 | -1.56 -4.58 -0.68 | -0.02 0.00 0.01 | 0.00 0.00 | 3.19 3.19", "N6 | -4.12 -2.79 -0.68 | 0.02 -0.04 0.00 | 0.00 0.00 | -2.40 -2.30", "Si5 | -4.92 -3.28 -2.13 | 0.03 0.01 0.06 | 0.00 0.00 | 3.19 3.18", "Si6 | -4.92 -3.28 0.78 | 0.04 0.01 -0.06 | 0.00 0.00 | 3.19 3.18"]}, "curves_in_HSE06": {"columns": "x | Q in u½Å | the cell's energy in eV above its own minimum, of C_N–Mg_Si(-2) | of C_N–Mg_Si(-3). Brackets mark a point that the curve leaves out, as one charge's electrons are changing their state there or before it, and a dash one that wasn't obtained.", "points": ["-0.44 | -1.93 | 2.657 | 4.259", "-0.35 | -1.52 | 1.447 | 2.962", "-0.25 | -1.08 | 0.637 | 2.043", "-0.15 | -0.68 | 0.223 | 1.514", "0.00 | 0.00 | 0.000 | 1.048", "0.14 | 0.63 | 0.132 | 0.882", "0.29 | 1.25 | 0.438 | 0.809", "0.43 | 1.88 | 0.812 | 0.723", "0.57 | 2.50 | 1.170 | 0.571", "0.71 | 3.13 | (1.391) | 0.351", "0.86 | 3.75 | (1.463) | 0.120", "1.00 | 4.38 | (1.603) | 0.000", "1.17 | 5.11 | (2.150) | 0.315", "1.31 | 5.73 | – | 1.455", "1.39 | 6.07 | – | 2.670"]}, "host_crystal": {"primitive_cell_Å": ["0.0000 0.0000 -2.9061", "3.8027 -6.5865 0.0000", "-7.6055 0.0000 0.0000"], "supercell_matrix": [[0, 2, 1], [0, 1, -1], [-4, -1, 0]], "nearest_image_Å": 13.2, "means_over_directions_in_r²SCAN": {"optical_permittivity": 4.02, "static_permittivity": 7.75, "mean_longitudinal_optical_phonon_meV": 130}, "masses_of_one_band_and_valley_in_HSE06": {"electron": {"density_of_states": 0.71, "harmonic_mean": 0.47}, "hole": {"density_of_states": 1.0, "harmonic_mean": 0.96}}}, "notes_on_the_results": {"notes_with_values_in_HSE06_unless_they_name_another_method": ["This C_N–Mg_Si(-2) lies 0.17 eV above the lowest that was found at that charge, and so is metastable. The level between the two charges' lowest states is at 3.38 eV from the valence band's edge.", "In the search for starts this pair at -2 and -3 lay above its separated parts at every Fermi level, so there it isn't bound, and would last only while they can't move.", "In HSE06, DD-r²SCAN, HISS and r²SCAN the carrier changes its orbital on the defect between the minima. The curves keep to one orbital, so barriers beyond that change are less sure.", "In HSE06, DD-r²SCAN, HISS and r²SCAN an atom moves by over 0.6 Å, so one straight vibration describes the change only roughly.", "In DD-r²SCAN the bound on the electron's barrier holds only on this straight line. Two parabolas with the mean relaxation energy would cross at under half that height, so a bent path may be far lower."]}, "run_times": ["HSE06 relaxation and search for lower electronic states in our DFT code, 4 runs (168 atoms): 18 to 28 s each on one H100.", "HSE06 in our DFT code: both charges' relaxations, the points of both curves, and the searches for lower electronic states (168 atoms): 160 s on one H100.", "HSE06 relaxation of the perfect supercell, and band edges in the primitive cell, in our DFT code (168 atoms): 27 s on one H200.", "HSE06 electron–phonon couplings with the band edges in our DFT code (168 atoms): 112 s on one H100.", "DD-r²SCAN in our DFT code: both charges' relaxations, the points of both curves, and the searches for lower electronic states (168 atoms): 229 s on one H100.", "DD-r²SCAN relaxation of the perfect supercell, and band edges in the primitive cell, in our DFT code (168 atoms): 17 s on one H200.", "HISS in our DFT code: both charges' relaxations, the points of both curves, and the searches for lower electronic states (168 atoms): 222 s on one H100.", "HISS relaxation of the perfect supercell, and band edges in the primitive cell, in our DFT code (168 atoms): 37 s on one H200.", "r²SCAN in our DFT code: both charges' relaxations, the points of both curves, and the searches for lower electronic states (168 atoms): 668 s on 32 vCPUs (AMD EPYC 9755).", "r²SCAN relaxation of the perfect supercell, and band edges in the primitive cell, in our DFT code (168 atoms): 12 s on 32 vCPUs (AMD EPYC)."]}